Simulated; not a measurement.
{"material": "amorphous Hf₅₂La₃₇Al₁₁ oxide", "nominal_atomic_percent": {"Al": 3.99, "Hf": 18.84, "La": 13.41, "O": 63.77}, "how_its_cells_were_made": "The learned potential PET-MAD-S 1.6 cooled 6 melts of about 101 atoms (starting temperature 4200 to 4500 K) at 93 to 98 K/ps, with its pressure corrected to DFT's, to 45% of their starting temperature, and then to 300 K in a few ps. VASP, in r²SCAN+rVV10 without spin, then relaxed each glass's atoms and volume at 0 K. Springs kept the hot anions from pairing. So fast a quench leaves more disorder than a real glass has, and the composition may really crystallise or unmix.", "cell": "Number 5 of 6. One cell's values scatter about the glass's.", "atoms_in_the_cell": {"Al": 4, "Hf": 19, "La": 14, "O": 65}, "structure": {"method": "A learned potential's quench, last relaxed in r²SCAN+rVV10 by our DFT code.", "cubic_cell_side_angstrom": 11.366, "positions_angstrom": {"Al": [[4.75, 7.24, 3.33], [10.5, 1.37, 4.29], [2.72, 7.31, 0.63], [5.94, 1.7, 3.4]], "Hf": [[3.77, 10.64, 1.92], [1.94, 9.98, 10.11], [7.96, 3.06, 5.7], [5.56, 2.77, 8.14], [7.46, 6.59, 4.21], [6.51, 2.95, 11.33], [4.46, 8.43, 6.06], [10.46, 6.89, 1.85], [7.01, 11.25, 0.36], [2.53, 2.25, 4.38], [4.0, 0.02, 7.53], [1.78, 3.32, 7.92], [1.81, 10.81, 5.33], [4.52, 5.24, 10.04], [10.36, 0.34, 7.17], [6.62, 9.54, 2.88], [3.54, 1.6, 10.57], [0.26, 1.16, 9.99], [1.83, 7.57, 3.36]], "La": [[4.37, 4.24, 2.32], [9.59, 9.26, 9.72], [4.33, 5.17, 6.14], [7.37, 10.99, 6.17], [9.21, 3.0, 9.17], [7.59, 6.29, 7.61], [5.49, 9.0, 9.67], [1.8, 6.78, 8.71], [10.6, 5.04, 5.51], [0.34, 10.65, 2.02], [7.49, 6.5, 0.29], [1.24, 4.01, 0.75], [10.17, 8.92, 5.03], [9.23, 3.05, 1.83]], "O": [[3.28, 2.74, 0.8], [3.31, 7.04, 4.68], [1.25, 9.28, 4.18], [9.71, 0.01, 5.07], [0.73, 1.27, 5.03], [8.15, 4.24, 11.16], [2.51, 0.23, 3.3], [10.68, 4.82, 1.75], [6.34, 7.58, 2.49], [7.22, 1.54, 4.57], [3.02, 8.31, 10.55], [9.83, 2.95, 4.63], [4.48, 2.51, 3.95], [5.61, 4.79, 0.41], [5.41, 9.81, 0.93], [2.46, 3.51, 6.0], [8.04, 10.27, 1.75], [0.57, 4.96, 7.66], [1.77, 2.67, 9.98], [3.01, 9.76, 6.56], [3.61, 6.73, 2.09], [5.47, 6.92, 10.41], [8.64, 6.47, 2.59], [10.58, 8.78, 2.64], [4.81, 3.2, 10.07], [10.63, 1.25, 2.57], [3.91, 10.73, 9.47], [7.07, 2.44, 9.32], [0.24, 10.72, 11.06], [8.89, 4.33, 7.22], [4.74, 8.98, 3.95], [0.64, 8.7, 9.21], [9.95, 0.42, 9.21], [9.05, 6.9, 5.68], [7.71, 9.07, 4.48], [9.74, 7.42, 0.12], [8.01, 4.74, 4.61], [3.74, 7.21, 7.46], [5.49, 9.72, 7.22], [2.71, 5.77, 10.95], [6.08, 3.53, 6.33], [5.5, 5.69, 3.9], [5.78, 0.92, 7.33], [7.94, 7.59, 9.36], [8.7, 1.59, 6.98], [0.31, 10.33, 6.51], [5.4, 1.09, 11.34], [1.64, 0.14, 8.87], [8.07, 1.57, 0.32], [2.07, 3.69, 3.08], [9.16, 10.02, 7.35], [2.71, 0.01, 0.37], [10.79, 2.59, 11.18], [5.55, 0.04, 2.93], [5.73, 4.97, 8.37], [3.63, 1.93, 8.32], [2.54, 9.05, 1.82], [0.22, 6.68, 4.1], [6.09, 7.11, 5.94], [3.13, 4.73, 8.46], [6.44, 2.79, 2.08], [7.43, 10.25, 10.15], [3.19, 0.84, 5.87], [1.15, 6.9, 1.44], [0.03, 2.12, 8.02]]}}, "density": {"method": "The volume that VASP's r²SCAN+rVV10 gave after the learned potential's quench.", "known_error": "It was 4% from the measured density (root mean square) in 45 oxide glasses and dense films.", "g_per_cm3": 7.33}, "thermal_conductivity": {"method": "Calculated by the harmonic theory of Allen and Feldman, in r²SCAN+rVV10 without spin, by our plane-wave PAW DFT code. That relaxed the cell's atoms again at its volume, to 0.003 eV/Å, and found its force constants by perturbation theory, at 500 eV and Γ. They were interpolated to 4×4×4 wavevectors, with the long-ranged forces of the Born charges. A mode's diffusivity sums its couplings to the others by the heat flux, and we gave that sum's delta function a Gaussian's standard deviation of 0.98 meV, which is four spacings of the lower half of the modes. The modes have Bose–Einstein statistics, and the structure is frozen at every temperature. Anharmonicity, the long free paths of sound waves, any electrons' heat and a film's interfaces are left out.", "known_error": "It usually reads low, and it failed its check on films. For about 55 bulk oxide glasses at room temperature, it gave a median 0.8 of the measured value, and 0.65 to 1.1 for eight in ten. About a quarter of those were measured as diffusivities, which we multiplied by our own heat capacities. For 19 oxide and nitride films the median was 0.8 too, but that range was 0.5 to 1.6, and it predicted the changes between one laboratory's films no better than assuming none. In–Zn and In–Ga–Zn oxides read 0.45 to 0.75, and no oxide of Hf or Zr could be checked. Other temperatures are nearly unchecked, and the cold values can be much lower still, as Si₃N₄'s was at 100 K.", "at_300_k_w_per_m_k": 0.733, "along_x_y_and_z_at_300_k_w_per_m_k": [0.723, 0.788, 0.687], "by_temperature_w_per_m_k": {"100 K": 0.384, "150 K": 0.518, "200 K": 0.616, "250 K": 0.685, "300 K": 0.733, "400 K": 0.792, "500 K": 0.825, "600 K": 0.844}}, "dielectric_response": {"method": "Perturbation theory in r²SCAN+rVV10 by our DFT code, on a shifted 2×2×2 mesh, with the ions' part from the harmonic modes at Γ. One soft mode can dominate that part in a cell.", "known_error": "These weren't themselves checked against measurements. In 356 oxide cells both constants were a median 2% above those of a method in VASP, whose static constant erred by about 25% against measured oxides. That one was 1.6 to 1.8 times too high for five of nine films with much La or Zr, and only 0.4 to 0.6 of the four highest measured constants, those of Nb₂O₅, SrTa₂O₆, LaLuO₃ and a bismuth borate.", "electronic_dielectric_constant": 4.03, "static_dielectric_constant": 19.6, "mean_born_charges_e": {"Al": 2.83, "Hf": 4.74, "La": 4.16, "O": -2.46}}, "run_times": ["r²SCAN+rVV10 relaxation, perturbation theory with a field and Allen–Feldman sums in our DFT code (102 atoms): 950 s on 16 vCPUs (AMD EPYC)."]}